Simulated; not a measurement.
{"material": "an amorphous solid of 62.5% Si₃N₄, 37.5% AlN by moles", "nominal_atomic_percent": {"Al": 7.32, "N": 56.1, "Si": 36.59}, "how_its_cells_were_made": "The learned potential PET-MAD-S 1.6 cooled 6 melts of about 98 atoms (starting temperature 3700 to 4100 K) at 80 to 91 K/ps, with its pressure corrected to DFT's, to 45% of their starting temperature, and then to 300 K in a few ps. VASP, in r²SCAN+rVV10 without spin, then relaxed each glass's atoms and volume at 0 K. Springs kept the hot anions from pairing. So fast a quench leaves more disorder than a real glass has, and the composition may really crystallise or unmix.", "cell": "Number 6 of 6. One cell's values scatter about the glass's.", "atoms_in_the_cell": {"Al": 7, "N": 55, "Si": 36}, "structure": {"method": "A learned potential's quench, last relaxed in r²SCAN+rVV10 by our DFT code.", "cubic_cell_side_angstrom": 10.19, "positions_angstrom": {"Al": [[5.84, 3.34, 9.11], [1.35, 9.19, 0.49], [8.63, 6.34, 7.05], [1.94, 8.35, 5.83], [6.35, 0.77, 6.8], [7.65, 3.31, 3.45], [0.28, 1.62, 4.47]], "N": [[2.93, 6.74, 5.79], [3.57, 9.22, 6.0], [9.99, 3.43, 6.78], [3.82, 1.11, 3.71], [3.86, 3.15, 9.17], [8.48, 5.49, 5.48], [9.6, 6.45, 3.21], [4.88, 0.68, 1.04], [8.06, 4.37, 1.99], [2.31, 1.46, 7.59], [8.81, 7.99, 5.9], [3.53, 4.19, 4.43], [2.45, 9.52, 1.99], [8.99, 8.5, 9.27], [5.29, 1.2, 8.3], [7.44, 1.68, 2.67], [0.2, 5.45, 0.76], [10.17, 8.62, 1.58], [7.34, 7.93, 3.88], [5.82, 5.37, 9.9], [1.0, 3.42, 9.24], [5.75, 7.33, 5.67], [4.54, 4.09, 1.78], [6.05, 10.05, 5.24], [1.77, 2.32, 5.17], [7.59, 9.55, 7.25], [9.61, 0.8, 5.99], [6.15, 3.82, 4.39], [7.98, 6.91, 0.95], [2.41, 2.16, 1.26], [2.8, 5.08, 0.06], [4.52, 8.54, 3.43], [4.2, 7.35, 0.81], [7.22, 2.35, 6.55], [1.03, 5.29, 4.81], [2.2, 6.72, 2.37], [8.39, 4.44, 9.52], [5.8, 4.39, 7.45], [2.4, 4.23, 7.08], [6.81, 2.41, 0.16], [3.39, 9.51, 9.16], [0.98, 0.48, 9.7], [10.11, 6.09, 8.16], [7.23, 6.75, 8.28], [9.17, 3.01, 4.49], [5.34, 6.05, 2.88], [1.06, 8.29, 4.25], [0.82, 8.93, 7.42], [7.86, 10.01, 1.16], [9.55, 2.2, 0.94], [4.5, 2.36, 6.14], [0.02, 0.58, 3.07], [5.88, 8.91, 9.39], [1.57, 7.58, 9.8], [4.39, 7.01, 8.05]], "Si": [[4.89, 5.76, 1.19], [8.89, 0.97, 2.03], [1.04, 6.63, 3.68], [9.34, 9.49, 6.68], [4.3, 8.03, 9.41], [1.4, 2.78, 6.8], [4.9, 4.49, 3.46], [1.7, 6.26, 0.75], [0.75, 9.28, 2.91], [3.92, 2.02, 7.72], [9.81, 4.43, 5.29], [8.67, 8.54, 0.81], [5.96, 3.4, 6.04], [3.38, 3.49, 0.73], [8.2, 3.28, 0.67], [1.92, 0.02, 8.37], [6.59, 1.11, 1.3], [3.4, 2.46, 4.78], [0.89, 2.05, 0.19], [2.52, 4.21, 8.77], [10.05, 4.8, 9.34], [7.36, 8.54, 8.61], [7.0, 8.65, 5.54], [4.47, 9.87, 4.62], [0.28, 7.67, 8.7], [8.81, 2.31, 6.14], [4.9, 0.15, 9.56], [9.02, 5.76, 1.79], [8.58, 6.92, 4.48], [2.57, 5.11, 5.57], [7.48, 5.89, 9.86], [3.4, 0.87, 2.02], [4.23, 7.62, 6.39], [5.73, 7.37, 3.85], [5.66, 5.89, 8.16], [3.41, 8.02, 2.24]]}}, "density": {"method": "The volume that VASP's r²SCAN+rVV10 gave after the learned potential's quench.", "known_error": "It was 4% from the measured density (root mean square) in 45 oxide glasses and dense films.", "g_per_cm3": 3.09}, "thermal_conductivity": {"method": "Calculated by the harmonic theory of Allen and Feldman, in r²SCAN+rVV10 without spin, by our plane-wave PAW DFT code. That relaxed the cell's atoms again at its volume, to 0.003 eV/Å, and found its force constants by perturbation theory, at 500 eV and Γ. They were interpolated to 4×4×4 wavevectors, with the long-ranged forces of the Born charges. A mode's diffusivity sums its couplings to the others by the heat flux, and we gave that sum's delta function a Gaussian's standard deviation of 1.9 meV, which is four spacings of the lower half of the modes. The modes have Bose–Einstein statistics, and the structure is frozen at every temperature. Anharmonicity, the long free paths of sound waves, any electrons' heat and a film's interfaces are left out.", "known_error": "It usually reads low, and it failed its check on films. For about 55 bulk oxide glasses at room temperature, it gave a median 0.8 of the measured value, and 0.65 to 1.1 for eight in ten. About a quarter of those were measured as diffusivities, which we multiplied by our own heat capacities. For 19 oxide and nitride films the median was 0.8 too, but that range was 0.5 to 1.6, and it predicted the changes between one laboratory's films no better than assuming none. In–Zn and In–Ga–Zn oxides read 0.45 to 0.75, and no oxide of Hf or Zr could be checked. Other temperatures are nearly unchecked, and the cold values can be much lower still, as Si₃N₄'s was at 100 K.", "cautions": ["Some of these results are doubtful; see the notes after them."], "at_300_k_w_per_m_k": 1.46, "along_x_y_and_z_at_300_k_w_per_m_k": [1.43, 1.53, 1.41], "by_temperature_w_per_m_k": {"100 K": 0.491, "150 K": 0.826, "200 K": 1.09, "250 K": 1.3, "300 K": 1.46, "400 K": 1.67, "500 K": 1.8, "600 K": 1.88}, "notes_on_the_results": {"cautions": ["In this cell, halving or doubling the Gaussian changes the value at 100 K by 17%."]}}, "dielectric_response": {"method": "Perturbation theory in r²SCAN+rVV10 by our DFT code, on a shifted 2×2×2 mesh, with the ions' part from the harmonic modes at Γ. One soft mode can dominate that part in a cell.", "known_error": "These weren't themselves checked against measurements. In 356 oxide cells both constants were a median 2% above those of a method in VASP, whose static constant erred by about 25% against measured oxides. That one was 1.6 to 1.8 times too high for five of nine films with much La or Zr, and only 0.4 to 0.6 of the four highest measured constants, those of Nb₂O₅, SrTa₂O₆, LaLuO₃ and a bismuth borate.", "electronic_dielectric_constant": 4.19, "static_dielectric_constant": 9.33, "mean_born_charges_e": {"Al": 2.78, "N": -2.5, "Si": 3.28}}, "run_times": ["r²SCAN+rVV10 relaxation, perturbation theory with a field and Allen–Feldman sums in our DFT code (98 atoms): 541 s on 16 vCPUs (Intel Xeon)."]}